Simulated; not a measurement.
{"formula": "La3FeC4", "space_group": "C2/m", "property": "relaxed structure and formation energy", "method": {"name": "r²SCAN", "program": "dft", "known_error": "On magnetic metals in our tests, it missed measured formation enthalpies by 0.08 eV per atom and volumes by 2% on average. Its competing phases and elements may have used any of our builds. Put on one zero, their energies agreed within 0.13 meV per atom in nine of ten, but about one magnetic run in fifty ended in another state."}, "notes": ["A learned potential took the relaxation's first steps, and DFT finished it. No distortion of lower symmetry was looked for, except any that an order of spins or orbitals brings, so the crystal may be unstable against one.", "The hull is built from a list of measured and predicted phases of these elements, in the same method. Most of those were relaxed by a learned potential and then loosely by DFT, which in a few left the potential's cell as it was.", "In our tests the cohesive energies of 22 transition metals missed by 0.4 eV per atom on average, and a compound carries its elements' errors in proportion.", "The states at the Fermi level are averaged over about 0.1 eV.", "A label such as La1 counts that element's sites, in the structure's order.", "The formation energy is relative to double hcp La, ferromagnetic bcc Fe and graphite.", "Our list of phases has no other structure of this formula, so none was compared.", "r²SCAN puts the magnetic metals Cr, Fe and Co too low in energy beside many of their compounds, so one that has been made can seem unstable, most of all where that element is among its competing phases. In our tests, the formation energies of CoSb, Co₂P, Zr₂Co, HfCo₂, FeGe, FeSi and Cr₃Si lay about 0.1 to 0.2 eV per atom above measured ones, but those of Pt's alloys with Cr or Fe (CrPt₃, FePt, FePt₃ and Fe₃Pt) lay about as far below.", "r²SCAN can give a metal moments that are too large, or that the real one lacks, and can choose the wrong order."], "caution": "Some of these results are doubtful; see the notes after them.", "structure": {"cell": {"a": 16.426, "b": 3.794, "c": 4.501, "beta": 99.48}, "sites": [["La", "2a", 0, 0, 0], ["La", "4i", 0.1742, 0, 0.7122], ["Fe", "2d", 0, 0.5, 0.5], ["C", "4i", 0.3352, 0, 0.7753], ["C", "4i", 0.4049, 0, 0.6582]], "relaxed_in": "r²SCAN", "before_relaxation": {"source": "a calculated one from the Open Quantum Materials Database", "space_group": "P-1", "cell": {"a": 3.786, "b": 4.357, "c": 8.529, "alpha": 98.45, "beta": 102.25, "gamma": 90.23}, "sites": [["La", "1a", 0, 0, 0], ["La", "2i", 0.1767, 0.7158, 0.3508], ["Fe", "1e", 0.5, 0.5, 0], ["C", "2i", 0.3313, 0.7735, 0.6673], ["C", "2i", 0.4039, 0.6576, 0.8077]]}}, "values": {"formation_energy_eV_per_atom": -0.236, "energy_above_hull_meV_per_atom": 38, "cohesive_energy_eV_per_atom": 6.1, "band_gap_eV": 0.0, "states_at_fermi_level_per_eV_per_atom": 0.31, "unenhanced_sommerfeld_coefficient_mJ_per_K2_per_mol_of_atoms": 0.73, "density_g_per_cm3": 6.25, "volume_Å3_per_atom": 17.29, "magnetic_order": "ferromagnetic", "kind_of_order_is_decided_in_this_method": false, "net_moment_μB_per_formula_unit": 0.76, "dimensions_of_bonding": 3, "is_polar": false, "nearest_neighbours_Å": {"C–C": 1.34, "Fe–C": 1.82, "La–C": 2.61}, "neighbours": {"La1": "4 C at 2.76 Å, 4 Fe at 2.94 Å and 6 La (2 at 3.33, 2 at 3.79 and 2 at 3.93 Å) [4 more C at 3.32 Å]", "La2": "7 C at 2.61 to 3.01 Å, 8 La (1 at 3.33 and 7 at 3.79 to 3.93 Å) and 2 Fe at 3.43 Å", "Fe": "2 C at 1.82 Å (180° apart) and 8 La (4 at 2.94 and 4 at 3.43 Å)", "C1": "1 C at 1.34 Å and 5 La (1 at 2.61, 2 at 2.89 and 2 at 3.01 Å)", "C2": "1 C at 1.34 Å, 1 Fe at 1.82 Å (C–C–Fe 180°) and 4 La (2 at 2.71 and 2 at 2.76 Å)"}, "shortest_distances_of_other_pairs_Å": {"Fe–Fe": 3.79}, "lowest_mixture_of_other_formulas": [{"formula": "La7Fe4C9", "space_group": "C2/m", "share_of_atoms": 0.625, "formation_energy_eV_per_atom": -0.253, "structure_is_by_analogy": true}, {"formula": "La4C7", "space_group": "P2_1/c", "share_of_atoms": 0.229, "formation_energy_eV_per_atom": -0.325, "structure_is_by_analogy": true}, {"formula": "LaC", "space_group": "P-1", "share_of_atoms": 0.146, "formation_energy_eV_per_atom": -0.287, "structure_is_from": "Alexandria"}], "energy_above_that_mixture_meV_per_atom": 38}, "notes_on_the_results": {"notes": ["Another state ties with parallel spins, which are shown by convention.", "The crystal's relaxation began in space group P-1 with 8 atoms in the primitive cell, and ended within 0.03 Å of the higher symmetry of space group C2/m.", "Through its 4 C, La1 shares edges with 4 La, and corners with 4 La (La–C–La 174°). Through its 7 C, La2 shares faces with 2 La, edges with 7 La, and corners with 6 La. That count leaves out Fe.", "The relaxed crystal is itself among the listed phases, one from Alexandria.", "The magnetic order is undecided, since the lowest states are too close to rank with confidence."]}, "run_times": {"relaxation_and_ground_state": ["The learned potential PET-OMat, first guess at the structure, which DFT may not use (8 atoms): 8 s on 4 vCPUs (Intel Xeon).", "r²SCAN single point, 2 runs (8 atoms): 15 s (252 k-points, light settings) and 17 s (72 k-points, spin-polarised) on 4 vCPUs (AMD EPYC).", "r²SCAN single point, 15 runs (spin-polarised, light settings): from 9 s (8 atoms, 216 k-points) to 25 s (32 atoms, 64 k-points) on 16 vCPUs (AMD EPYC), summing to 3.8 min.", "r²SCAN relaxation, 8 runs: from 20 s (8 atoms, 280 k-points, 8 steps) to 1.9 min (32 atoms, 216 k-points, spin-polarised, 3 steps) on 16 vCPUs (AMD EPYC), summing to 8.5 min.", "r²SCAN single point with band energies (8 atoms, 864 k-points, bands at 818 k-points, spin-polarised): 69 s on 16 vCPUs (AMD EPYC).", "Together these used 3.6 vCPU-hours."]}}